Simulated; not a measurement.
{"conductor": "Re (hcp)", "space_group": "P6_3/mmc (194)", "shape": "a free-standing wire along [10-10]", "atoms_in_the_bare_cut's_repeat": "Re8", "nominal_diameter_nm_at_r²SCAN's_lattice": 0.56, "series": ["The wires of Re (hcp) along [10-10]"], "about": "The ballistic conductance counts the channels that are open along the current, with the atoms at rest. It's the most that this perfect periodic structure could pass, with ideal contacts, and isn't a resistivity: a real line conducts far less once it's longer than a mean free path, and roughness can scatter its surface's states most.", "method": "Plane-wave PAW DFT in VASP, in r²SCAN, PBEsol, RPBE and PBEsol+SOC, at 450 eV, with the datasets Re, about 11 Å of vacuum and no dipole correction. The structure is r²SCAN's, and in PBEsol and RPBE it's scaled evenly to that method's own bulk volume, without being relaxed again. PBEsol+SOC adds spin–orbit coupling to PBEsol's converged potential, without further self-consistency. The self-consistent run, which gives the work function, has a Gaussian smearing of 0.06 eV, and k-points that span 60 Å or more. In its fixed potential we took the bands and their slopes at 62 k-points in r²SCAN, on a mesh that is 5 times as fine near the Fermi level. Our own script then continued each level linearly across its cell of that mesh, found the chemical potential at 300 K, and averaged the number of open channels over the electrons' energies. The bulk's values are calculated likewise, along the same direction. The nominal diameter and cross-section are those of a cylinder that holds the conductor's atoms at the bulk's mean volume for an atom. The excess energy is at 0 K, over as much of the bulk crystal as its atoms make. 1 fΩ m² is 10⁻¹⁵ Ω m², and one quantum is 77.5 µS.", "structure_found_by": "Of the round cuts of about this diameter through the crystal, we took the one that breaks the fewest bonds for its girth, by a count of bonds and not by DFT. It keeps r²SCAN's bulk lattice along its axis, in the shortest repeat. PBEsol relaxed all its atoms, both as cut and from a shaken start with no symmetry. The shaken one ended no lower, to within 5 meV, so r²SCAN then relaxed the other. Longer repeats and other packings weren't searched, so it needn't be the lowest form, and a real wire might reconstruct or break up. r²SCAN's relaxation has 0.1 eV of smearing, and k-points that span 80 Å or more. With those it also tried a start with parallel moments and one with mixed signs. No moment of 0.1 μB stayed that lowers the cell by 3 meV, so the final runs start with no spin. r²SCAN was also searched again with its final run's settings, from parallel and mixed moments, and the lowest settled state is taken if it's over 3 meV lower, in that method alone and with no further relaxation.", "tests": "Our sums gave free electrons' exact conductance within 1% in one, two and three dimensions, but they can miscount at a node or a small gap, usually upwards, unless the mesh there is very fine. Several metals' bulk conductances are within about 1% of those that a second code, our DFT code, gave by another method, and CoSi's and CuAl2's within 3%. A finer mesh moved most tested bulks' by at most about 1%. In six wires, of Cu, Ru, Mo, NiAl, CoSi and NbAs, a cutoff of 600 eV, 5 Å more vacuum or denser k-points in the self-consistent run moved r²SCAN's conductance by at most 1.3%, its excess energy by 0.2% and its work function by 0.09 eV (2%). Two other settings matter more. ", "lab_check": "The conductance hasn't been checked against measurements. The work functions missed our check, on 24 clean faces of ten elements, in films of 1.5 nm or more, against Derry, Kern and Worth's recommended values (as arXiv:1902.07811 quotes them). On average r²SCAN's were 0.28 eV (5.9%) off, PBEsol's 0.20 eV (4.2%) and RPBE's 0.41 eV (8.7%), mostly too low, where our mark was 5%. Their changes between faces were 38 to 43% off, against a mark of 35%, though about 89% had the right sign.", "results": {"r²SCAN": {"ballistic_conductance_along": {"[10-10]": {"in_quanta_of_2e2_over_h": 4.32, "per_area_of_the_cross_section_per_fOhm_m2": 1.36, "the_bulk's_per_fOhm_m2": 1.11, "over_the_bulk's": 1.22, "quanta_with_the_chemical_potential_shifted_by_eV": {"-0.2": 3.4, "-0.1": 2.64, "+0.1": 5.35, "+0.2": 4.27}, "conductivity_over_the_bulk's_if_all_states_had_one_lifetime": 0.785}}, "density_of_states_at_the_chemical_potential_per_eV_and_atom_of_the_conductor": 1.12, "the_bulk's_density_of_states": 0.708, "work_function_eV": 3.9, "excess_energy_eV_per_atom": 2.291, "excess_energy_per_nominal_surface_J_m2": 3.5}, "PBEsol": {"lengths_scaled_by": 0.9967, "ballistic_conductance_along": {"[10-10]": {"in_quanta_of_2e2_over_h": 3.99, "per_area_of_the_cross_section_per_fOhm_m2": 1.27, "the_bulk's_per_fOhm_m2": 1.16, "over_the_bulk's": 1.09, "quanta_with_the_chemical_potential_shifted_by_eV": {"-0.2": 3.59, "-0.1": 2.82, "+0.1": 5.29, "+0.2": 3.71}, "conductivity_over_the_bulk's_if_all_states_had_one_lifetime": 0.666}}, "density_of_states_at_the_chemical_potential_per_eV_and_atom_of_the_conductor": 1.12, "the_bulk's_density_of_states": 0.742, "work_function_eV": 3.99, "excess_energy_eV_per_atom": 2.411, "excess_energy_per_nominal_surface_J_m2": 3.7}, "RPBE": {"lengths_scaled_by": 1.0086, "ballistic_conductance_along": {"[10-10]": {"in_quanta_of_2e2_over_h": 3.96, "per_area_of_the_cross_section_per_fOhm_m2": 1.23, "the_bulk's_per_fOhm_m2": 1.1, "over_the_bulk's": 1.11, "quanta_with_the_chemical_potential_shifted_by_eV": {"-0.2": 3.36, "-0.1": 2.8, "+0.1": 5.17, "+0.2": 3.17}, "conductivity_over_the_bulk's_if_all_states_had_one_lifetime": 0.67}}, "density_of_states_at_the_chemical_potential_per_eV_and_atom_of_the_conductor": 1.16, "the_bulk's_density_of_states": 0.775, "work_function_eV": 3.8, "excess_energy_eV_per_atom": 2.026, "excess_energy_per_nominal_surface_J_m2": 3.04}, "PBEsol+SOC": {"lengths_scaled_by": 0.9967, "ballistic_conductance_along": {"[10-10]": {"in_quanta_of_2e2_over_h": 3.78, "per_area_of_the_cross_section_per_fOhm_m2": 1.2, "the_bulk's_per_fOhm_m2": 0.974, "over_the_bulk's": 1.23, "quanta_with_the_chemical_potential_shifted_by_eV": {"-0.2": 3.18, "-0.1": 2.81, "+0.1": 3.4, "+0.2": 3.22}, "conductivity_over_the_bulk's_if_all_states_had_one_lifetime": 0.701}}, "density_of_states_at_the_chemical_potential_per_eV_and_atom_of_the_conductor": 1.11, "the_bulk's_density_of_states": 0.667}}, "agreement_on_the_conductance_per_area": {"[10-10]": {"range_across_methods_as_percent_of_their_mean": 13, "it_is": "above the bulk's in every method"}}, "inside_the_wire": {"about": "In r²SCAN. The shares of the conductance along [10-10] weigh each state by its projections on the atoms' spheres, which favour d orbitals.", "a_bond_joins_atoms_of_the_ideal_cut_within_A": 3.29, "percent_of_the_bulk's_bonds_lost": 46, "mean_change_in_a_bond's_length_percent": -5.6, "widest_distance_across_between_nuclei_A": 4.2, "percent_of_atoms_that_lost_a_bond": 100, "percent_of_the_conductance_on_those": 100}, "structure_in_r²SCAN": {"repeat_A": [[4.7774, 0.0, 0.0]], "currents'_directions": {"[10-10]": [1.0, 0.0, 0.0]}, "atoms_A": [["Re", 3.237, 3.247, 5.791], ["Re", 1.54, 3.247, 7.806], ["Re", 3.929, 4.603, 7.806], ["Re", 0.848, 4.603, 5.791], ["Re", 0.677, 2.083, 5.777], ["Re", 4.101, 2.083, 7.819], ["Re", 1.712, 5.768, 7.819], ["Re", 3.065, 5.768, 5.778]]}, "run_times": ["r²SCAN relaxation of a bulk crystal, in VASP, 2 runs (2 atoms): 23 to 32 s each on 16 vCPUs (AMD EPYC).", "r²SCAN bands of a bulk crystal, in VASP (2 atoms): 216 s on 16 vCPUs (AMD EPYC).", "PBEsol relaxation of a bulk crystal, in VASP, 2 runs (2 atoms): 10 to 29 s each on 16 vCPUs (AMD EPYC).", "PBEsol bands of a bulk crystal, in VASP (2 atoms): 91 s on 16 vCPUs (Intel Xeon).", "RPBE relaxation of a bulk crystal, in VASP, 2 runs (2 atoms): 10 to 31 s each on 16 vCPUs (AMD EPYC, Intel Xeon).", "RPBE bands of a bulk crystal, in VASP (2 atoms): 67 s on 16 vCPUs (AMD EPYC).", "PBEsol bands with spin–orbit coupling of a bulk crystal, in VASP (2 atoms): 320 s on 16 vCPUs (Intel Xeon).", "PBEsol relaxation of a wire, in VASP, 2 runs (8 atoms): 138 to 163 s each on 16 vCPUs (AMD EPYC).", "r²SCAN relaxation of a wire, in VASP (8 atoms): 163 s on 16 vCPUs (Intel Xeon).", "r²SCAN single point of a wire, in VASP, 4 runs (8 atoms): 325 to 762 s each on 16 vCPUs (AMD EPYC, Intel Xeon).", "r²SCAN bands of a wire, in VASP (8 atoms): 694 s on 16 vCPUs (AMD EPYC).", "r²SCAN single point of a bulk crystal, in VASP (2 atoms): 48 s on 16 vCPUs (AMD EPYC).", "PBEsol bands of a wire, in VASP (8 atoms): 393 s on 16 vCPUs (Intel Xeon).", "PBEsol single point of a bulk crystal, in VASP (2 atoms): 50 s on 16 vCPUs (AMD EPYC).", "RPBE bands of a wire, in VASP (8 atoms): 521 s on 16 vCPUs (Intel Xeon).", "RPBE single point of a bulk crystal, in VASP (2 atoms): 29 s on 16 vCPUs (Intel Xeon).", "PBEsol bands with spin–orbit coupling of a wire, in VASP (8 atoms): 1,746 s on 16 vCPUs (AMD EPYC)."]}